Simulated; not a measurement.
{"reaction": "Sn(NMe2)3(OiPr) → Sn(NMe2)2(OiPr) + NMe2", "what": "Loss of NMe2 from tris(dimethylamido)(isopropoxo)tin as a radical, in the gas", "ligands": {"NMe2": "dimethylamido", "OiPr": "isopropoxo"}, "about": "Each species is calculated as one uncharged molecule in vacuum, in its lowest form found, whatever its form in a real solid, liquid or vapour. Molecules are chosen to fill series, and some have never been made.", "series": ["Loss of NMe2 from M(NMe2)3(OiPr) as a radical, in the gas", "Loss of X from Sn(OiPr)X3 as a radical, in the gas", "Loss of NMe2 from Sn(NMe2)3Z as a radical, in the gas", "Loss of NMe2 from Sn(NMe2)ₙ(OiPr)₄₋ₙ as a radical, in the gas"], "method": {"program": "The DFT code, in Gaussian basis sets, with all electrons and scalar relativity (X2C).", "structures": "Shapes, conformers and spins were searched with the learned potential OrbMol-v2. The lowest few of each spin were then relaxed in PBE0-D3(BJ), which also gave the harmonic vibrations. That used x2c-TZVPPall on C and H, and the energies' basis on other atoms.", "energies": "Single points on those structures, each with a search for lower electronic states, in x2c-TZVPPall (quadruple zeta from K on) with added diffuse functions, and with no counterpoise correction. Open shells are unrestricted, and so is a singlet where that lowers it. Each species has the spin that is lowest in ωB97M-V, which is the main method. ωB97M(2) is a double hybrid.", "CCSD(T)": "On restricted Hartree–Fock orbitals, in x2c-TZVPPall, plus MP2's change on going to x2c-QZVPPall with added diffuse functions. Hf to Hg instead have cc-pwCVTZ-PP and cc-pwCVQZ-PP, with core potentials. The valence is correlated, with any shells just under it, and the rest is frozen. It isn't extrapolated to a complete basis.", "thermal_terms": "An ideal gas at 1 bar, of rigid rotors with PBE0-D3(BJ)'s unscaled harmonic vibrations. The entropy of modes under about 100 cm⁻¹ is damped by Grimme's formula. Only one conformer counts, so entropies and free energies of floppy molecules are rough. All the methods share these terms, and the spin–orbit shift.", "charges_and_bond_orders": "Intrinsic charges and spin populations come from the DFT code's own form of intrinsic atomic orbitals, and bond orders are Wiberg–Mayer indices in similar orbitals.", "spin_orbit_coupling": "Its shift is that of self-consistent two-component PBE0, in a triple-zeta basis with spin–orbit core potentials on heavy atoms. A light degenerate radical has its first-order lowering instead, and a free F, Cl or Br atom has its hydride's shift plus that lowering (an atom's from the DFT code's built-in PBE atom)."}, "check_against_measurements": "This reaction counts as unchecked, as the check had too few cases like it. On 36 measured main-group bond enthalpies (nearly all to H, halogens or alkyls, and none of them to Ga or In), ωB97M-V is off by a mean of 10 kJ/mol (3.1%), and passes the marks that were set beforehand.", "check_of_the_search": "Of 139 random reactions that were searched again, with 2.5 times the effort and other random starts, 0 of 263 species and 2 of 32 saddles came out over 4 kJ/mol lower. The largest fall in a barrier was 41 kJ/mol (13%). The reaction enthalpies moved by a mean of 0.1 kJ/mol (0.04%). That leaves out 1 whose repeat hadn't ended.", "products_less_reactants": {"enthalpy_at_298_K_kJ_per_mol": {"ωB97M-V": 241.4, "PBE0-D3(BJ)": 216.0, "r²SCAN-D4": 185.7, "ωB97M(2)": 246.8, "CCSD(T)": 245.9}, "agreement": "The 5 values agree on its sign. They span 61 kJ/mol, or 25% of ωB97M-V's.", "its_parts_kJ_per_mol": {"ωB97M-V electronic energy": 255.0, "spin–orbit shift": -0.1, "PBE0-D3(BJ) zero-point energy": -15.4, "heating to 298 K": 1.9}, "PBE0-D3(BJ)_entropy_at_298_K_J_per_mol_K": 198, "ωB97M-V_Gibbs_energy_at_1_bar_kJ_per_mol": {"298 K": 182, "500 K": 141, "700 K": 100}, "D3(BJ)_dispersion's_part_of_PBE0's_value_kJ_per_mol": 22.2}, "the_broken_bond_in_PBE0-D3(BJ)": {"ligand": "NMe2", "distances_Å": {"Sn–N": 2.019}, "bond_order": 0.77, "relaxed_force_constant_N_per_m": 255, "ligand's_intrinsic_charge_e": -0.37, "ligand's_Bader_charge_e": -0.53, "electronic_energy_to_part_the_unrelaxed_fragments_kJ_per_mol": 251, "their_relaxation_afterwards_kJ_per_mol": {"the rest": -21, "the ligand": -2}}, "ceilings_on_the_rate": {"method": "A rough ceiling, as no path was searched: the equilibrium constant, times the rate at which the two products would rejoin if every collision of hard spheres 5 Å across did so, and at most kT/h. A barrier to rejoining, a change of spin or the need to line up makes the real rate lower, perhaps by powers of ten. It's the forward rate alone, in the high-pressure limit, so a small molecule at a reactor's pressure can be far slower, and a surface far faster. The rates aren't checked against measurements, and an error of 10 kJ/mol changes one 8-fold at 300 °C. The methods share their entropies, whose error can be tenfold too, and isn't in the spread.", "200 °C": {"log10_of_the_rate_per_s": {"ωB97M-V": -6.4, "PBE0-D3(BJ)": -3.6, "r²SCAN-D4": -0.2, "ωB97M(2)": -7.0, "CCSD(T)": -6.9}, "spread_across_methods_in_powers_of_ten": 6.7, "in_ωB97M-V": {"set_by": "the products' parting", "ΔH_kJ_per_mol": 240, "log10_of_the_prefactor_of_exp(−ΔH/RT)_per_s": 20.1}}, "300 °C": {"log10_of_the_rate_per_s": {"ωB97M-V": -1.7, "PBE0-D3(BJ)": 0.6, "r²SCAN-D4": 3.4, "ωB97M(2)": -2.2, "CCSD(T)": -2.1}, "spread_across_methods_in_powers_of_ten": 5.6, "in_ωB97M-V": {"set_by": "the products' parting", "ΔH_kJ_per_mol": 239, "log10_of_the_prefactor_of_exp(−ΔH/RT)_per_s": 20.1}}, "400 °C": {"log10_of_the_rate_per_s": {"ωB97M-V": 1.5, "PBE0-D3(BJ)": 3.5, "r²SCAN-D4": 5.9, "ωB97M(2)": 1.1, "CCSD(T)": 1.2}, "spread_across_methods_in_powers_of_ten": 4.7, "in_ωB97M-V": {"set_by": "the products' parting", "ΔH_kJ_per_mol": 238, "log10_of_the_prefactor_of_exp(−ΔH/RT)_per_s": 20.0}}}, "species": [{"species": "Sn(NMe2)3(OiPr)", "name": "tris(dimethylamido)(isopropoxo)tin", "formula": "C9H25N3OSn", "spin": "singlet", "starts_relaxed": {"by the learned potential": 40, "by DFT, until clearly higher": 2}, "in_PBE0-D3(BJ)": {"bonds_to_the_centre": [{"ligand": "NMe2", "count": 3, "distances_Å": {"Sn–N": 2.014}, "bond_order": 0.79, "relaxed_force_constant_N_per_m": 264, "ligand's_intrinsic_charge_e": -0.36}, {"ligand": "OiPr", "count": 1, "distances_Å": {"Sn–O": 1.97}, "bond_order": 0.7, "relaxed_force_constant_N_per_m": 293, "ligand's_intrinsic_charge_e": -0.46}], "angles_degrees": {"N–Sn–N": [103, 104, 122], "N–Sn–O": [102, 105, 122]}, "centre's_charge_e": {"intrinsic": 1.54, "Bader": 2.24}, "dipole_moment_D": 0.75, "highest_filled_level_eV": -5.8, "orbital_gap_eV": 5.51, "zero_point_energy_kJ_per_mol": 900.5, "entropy_at_298_K_J_per_mol_K": 633, "strongest_harmonic_infrared_bands_[cm⁻¹,km/mol]": [[990, 345], [1194, 98], [1237, 116], [2957, 656], [3009, 379]], "atoms_Å": "Sn 0.000 0.000 0.000; C -1.034 -2.520 1.203; N -1.134 -1.082 1.265; C -2.453 -0.618 1.618; H -1.717 -2.974 0.467; H -0.016 -2.827 0.951; H -1.276 -2.958 2.180; H -2.482 0.472 1.631; H -2.721 -0.975 2.621; H -3.235 -0.973 0.928; C 0.356 -1.580 -2.513; N -0.056 -0.298 -1.996; C -1.108 0.312 -2.771; H -0.466 -2.311 -2.567; H 1.148 -2.009 -1.895; H 0.756 -1.468 -3.530; H -1.413 1.259 -2.324; H -2.002 -0.324 -2.861; H -0.756 0.521 -3.790; C 2.992 -0.096 -0.348; N 1.887 -0.482 0.489; C 2.252 -0.690 1.867; H 2.661 0.054 -1.378; H 3.761 -0.879 -0.355; H 3.480 0.833 -0.010; H 2.982 -1.506 1.951; H 1.376 -0.961 2.459; H 2.709 0.201 2.327; C 0.993 2.969 1.552; C 0.088 2.980 0.334; C 0.872 3.191 -0.947; O -0.711 1.817 0.276; H 1.745 2.180 1.463; H 1.518 3.921 1.660; H 0.411 2.789 2.457; H -0.624 3.809 0.441; H 1.416 4.137 -0.922; H 0.206 3.198 -1.811; H 1.605 2.390 -1.090"}}, {"species": "Sn(NMe2)2(OiPr)", "name": "bis(dimethylamido)(isopropoxo)tin", "formula": "C7H19N2OSn", "spin": "doublet", "⟨S²⟩_in_ωB97M-V": 0.765, "starts_relaxed": {"by the learned potential": 32, "by DFT, until clearly higher": 2}, "in_PBE0-D3(BJ)": {"bonds_to_the_centre": [{"ligand": "NMe2", "count": 2, "distances_Å": {"Sn–N": 2.085}, "bond_order": 0.82, "relaxed_force_constant_N_per_m": 158, "ligand's_intrinsic_charge_e": -0.26}, {"ligand": "OiPr", "count": 1, "distances_Å": {"Sn–O": 1.991}, "bond_order": 0.73, "relaxed_force_constant_N_per_m": 262, "ligand's_intrinsic_charge_e": -0.49}], "angles_degrees": {"N–Sn–N": [102], "N–Sn–O": [101]}, "centre's_charge_e": {"intrinsic": 1.0, "Bader": 1.49}, "centre's_intrinsic_spin_population": 0.35, "dipole_moment_D": 2.22, "highest_filled_level_eV": -5.66, "orbital_gap_eV": 2.46, "zero_point_energy_kJ_per_mol": 682.4, "entropy_at_298_K_J_per_mol_K": 551, "strongest_harmonic_infrared_bands_[cm⁻¹,km/mol]": [[1153, 112], [1445, 106], [2964, 466], [2973, 222], [3014, 132]], "atoms_Å": "Sn 0.000 0.000 0.000; C -2.505 -0.900 1.507; N -1.480 0.111 1.464; C -1.093 0.560 2.777; H -2.811 -1.171 0.496; H -3.385 -0.502 2.030; H -2.206 -1.815 2.042; H -0.739 -0.248 3.434; H -1.954 1.025 3.276; H -0.303 1.311 2.713; C -1.167 -2.274 -1.660; N -1.045 -0.841 -1.586; C -0.955 -0.229 -2.888; H -2.106 -2.544 -2.163; H -1.188 -2.718 -0.662; H -0.352 -2.749 -2.225; H -0.164 -0.669 -3.512; H -1.903 -0.364 -3.427; H -0.766 0.840 -2.793; C -2.115 2.781 -0.910; C -0.793 2.903 -0.172; C -0.134 4.246 -0.414; O 0.112 1.899 -0.588; H -2.822 3.543 -0.572; H -2.563 1.801 -0.735; H -1.960 2.908 -1.984; H -0.999 2.808 0.903; H 0.080 4.371 -1.477; H -0.782 5.064 -0.091; H 0.808 4.311 0.132"}}, {"species": "NMe2", "name": "dimethylaminyl radical", "formula": "C2H6N", "smiles": "C[N]C", "spin": "doublet", "⟨S²⟩_in_ωB97M-V": 0.754}], "run_times": ["search over shapes, conformers and spins, with the learned potential OrbMol-v2, 3 runs (9 to 39 atoms): 11 to 552 s each on 4 vCPUs (AMD EPYC).", "PBE0-D3(BJ) relaxations and vibrations, in the DFT code, 2 runs (30 to 39 atoms): 495 to 817 s each on 16 vCPUs (AMD EPYC).", "single points in four functionals, with PBE0's charges and bond orders, in the DFT code, 2 runs (30 to 39 atoms): 136 to 308 s each on 16 vCPUs (AMD EPYC).", "PBE0-D3(BJ) relaxations and vibrations, in the DFT code (9 atoms): 16 s on 4 vCPUs (AMD EPYC).", "single points in four functionals, with PBE0's charges and bond orders, in the DFT code (9 atoms): 31 s on 4 vCPUs (AMD EPYC).", "PBE0 single points without and with spin–orbit coupling, in the DFT code (39 atoms): 39 s on 16 vCPUs (AMD EPYC).", "CCSD(T) in a triple-zeta basis, and MP2 in a quadruple-zeta one, in the DFT code, 2 runs (30 to 39 atoms): 87 to 178 s each on one H200.", "PBE0 single points without and with spin–orbit coupling, in the DFT code (30 atoms): 378 s on 8 vCPUs (AMD EPYC).", "PBE0 single points without and with spin–orbit coupling, in the DFT code (9 atoms): 23 s on 4 vCPUs (AMD EPYC).", "CCSD(T) in a triple-zeta basis, and MP2 in a quadruple-zeta one, in the DFT code (9 atoms): 28 s on 8 vCPUs (AMD EPYC).", "PBE0-D3(BJ) single points of the two unrelaxed fragments, in the DFT code (30 atoms): 18 s on 16 vCPUs (AMD EPYC)."]}